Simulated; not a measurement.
{"formula": "Pd3Cu2Ag", "space_group": "P4/mmm", "property": "optical response and colour of a metal", "method": {"name": "r²SCAN", "program": "dft", "known_error": "In our tests on 21 metals, its reflectance near 633 nm missed the measured one by 4 percentage points in the median, but by 19 to 28 in copper, TiN and AuAl₂, and in an earlier test by 38 in VN."}, "notes": ["The spectrum is that of independent particles, without local fields or spin–orbit coupling. The free electrons' damping isn't calculated, but taken as 0.1 eV. The transitions between bands are smeared by 0.1 eV, and their lifetimes, which would smooth peaks and dips, are left out.", "A reflectance is a flat surface's at normal incidence, and the colour is that of its mirror reflection in daylight. They and ε are means over polarisations. The film is free-standing and has that mean ε, and the sunlight is AM1.5G. The sphere is far smaller than the wavelength, and a value for a range is a mean over photon energy.", "r²SCAN puts the filled d bands of Cu too high, so any transitions from them begin too low, in a true metal by some tenths of an eV.", "The lowest plasmon is taken as the first energy at which ε₁ rises through zero with an ε₂ under 2, or under 5 if that zero is sharp."], "values": {"unscreened_plasma_energy_of_free_electrons_eV": 6.39, "least_unscreened_plasma_energy_over_polarisations_eV": 5.77, "polarisation_of_plasmon_and_onset": "across c", "lowest_plasmon_eV": null, "interband_onset_eV": null, "reflectance_percent": {"450 nm": 53, "550 nm": 60, "633 nm": 61, "650 nm": 62}, "permittivity_at_633_nm": {"ε1": -7.5, "ε2": 17}, "interband_ε2": {"0.5 eV": 22, "0.75 eV": 23, "1 eV": 25, "1.25 eV": 22, "1.5 eV": 20, "2 eV": 16, "3 eV": 10, "5 eV": 5.2}, "plasmonic_quality_−ε1/ε2_at_633_nm": 0.45, "colour_CIELAB": {"L*": 81, "a*": 0, "b*": 6, "C*": 6}, "sunlight_absorbed_by_an_opaque_piece_percent": 34, "daylight_through_a_10_nm_film_percent": 29, "width_of_hyperbolic_range_eV": 0.0, "absorption_of_a_small_sphere_in_water_um2_per_um3": {"400 to 700 nm": 21, "700 to 1350 nm": 5.3}, "mean_interband_ε2_from_800_to_2500_nm": 23}, "structure": {"cell": {"a": 2.807, "c": 10.788}, "sites": [["Pd", "1a", 0, 0, 0], ["Pd", "2g", 0, 0, 0.3113], ["Cu", "2h", 0.5, 0.5, 0.1561], ["Ag", "1d", 0.5, 0.5, 0.5]], "relaxed_in": "r²SCAN", "starting_structure": "a calculated one from the Alexandria database"}, "ground_state": {"method": "r²SCAN", "program": "dft", "energy_above_hull_meV_per_atom": 14, "magnetic_order": "none"}, "notes_on_the_results": {"notes": ["The free electrons' plasma energy is 6.39 eV (6.7 across c and 5.8 along c). The plasmon is given for light polarised across c, where the crystal conducts best. That polarisation's ε₁ first rises through zero at 7.14 eV, but with an ε₂ of 2.6 that is too damped to count as a plasmon. With such a loss a zero counts only if its width is under a fifth of its energy, and this one's width is 6.05 eV. That polarisation has no plasmon up to 24 eV.", "For light polarised across c, the ε₂ of the transitions between bands is already over 1 at 0.3 eV, the lowest energy that is looked at, so no onset is given.", "The absorption of a small sphere of it in water has no strong, clear peak between 0.5 and 5 eV, but rises to 90 μm² per μm³ by 5 eV. The sphere's plasmon needs ε₁ near −3.5 and a small ε₂."]}, "run_times": {"this_property": ["r²SCAN single point with independent-particle optics (6 atoms, 676 k-points, 338-point k-mesh for the optics, 100 bands, k·p interpolation between the k-points): 1.7 min on 4 vCPUs (Intel Xeon)."]}}